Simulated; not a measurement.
{"formula": "TiWP", "space_group": "P-62m", "property": "optical response and colour of a metal", "method": {"name": "r²SCAN", "program": "dft", "known_error": "In our tests on 21 metals, its reflectance near 633 nm missed the measured one by 4 percentage points in the median, but by 19 to 28 in copper, TiN and AuAl₂, and in an earlier test by 38 in VN."}, "notes": ["The spectrum is that of independent particles, without local fields or spin–orbit coupling. The free electrons' damping isn't calculated, but taken as 0.1 eV. The transitions between bands are smeared by 0.1 eV, and their lifetimes, which would smooth peaks and dips, are left out.", "A reflectance is a flat surface's at normal incidence, and the colour is that of its mirror reflection in daylight. They and ε are means over polarisations. The film is free-standing and has that mean ε, and the sunlight is AM1.5G. The sphere is far smaller than the wavelength, and a value for a range is a mean over photon energy.", "The lowest plasmon is taken as the first energy at which ε₁ rises through zero with an ε₂ under 2, or under 5 if that zero is sharp. The strongest peak of energy loss can lie far higher. Over 8 eV ε₁ often grazes zero, so the plasmon can be many eV wide, and another zero could have counted. Its energy hasn't been tested against measurement."], "values": {"unscreened_plasma_energy_of_free_electrons_eV": 2.62, "least_unscreened_plasma_energy_over_polarisations_eV": 2.23, "polarisation_of_plasmon_and_onset": "along c", "lowest_plasmon_eV": 22.43, "interband_onset_eV": null, "reflectance_percent": {"450 nm": 55, "550 nm": 60, "633 nm": 56, "650 nm": 55}, "permittivity_at_633_nm": {"ε1": 20, "ε2": 32}, "interband_ε2": {"0.5 eV": 38, "0.75 eV": 33, "1 eV": 26, "1.25 eV": 27, "1.5 eV": 24, "2 eV": 33, "3 eV": 21, "5 eV": 9.0}, "colour_CIELAB": {"L*": 81, "a*": -3, "b*": 4, "C*": 5}, "sunlight_absorbed_by_an_opaque_piece_percent": 44, "daylight_through_a_10_nm_film_percent": 12, "width_of_hyperbolic_range_eV": 0.0, "absorption_of_a_small_sphere_in_water_um2_per_um3": {"400 to 700 nm": 9.0, "700 to 1350 nm": 3.6}, "mean_interband_ε2_from_800_to_2500_nm": 29}, "structure": {"cell": {"a": 6.728, "c": 3.279}, "sites": [["Ti", "3f", 0.4027, 0, 0], ["W", "3g", 0.7411, 0, 0.5], ["P", "1a", 0, 0, 0], ["P", "2d", "1/3", "2/3", 0.5]], "relaxed_in": "r²SCAN", "starting_structure": "a calculated one from the Alexandria database"}, "ground_state": {"method": "r²SCAN", "program": "dft", "energy_above_hull_meV_per_atom": 55, "magnetic_order": "none"}, "notes_on_the_results": {"notes": ["The free electrons' plasma energy is 2.62 eV (2.2 across c and 3.3 along c). The plasmon is given for light polarised along c, where the crystal conducts best. That polarisation's ε₁ first rises through zero at 0.77 eV, but with an ε₂ of 30 that is too damped to count as a plasmon. The lowest zero that is sharp, or has little loss, is the plasmon at 22.43 eV.", "Up to 8 eV, the mean ε₂ of the transitions between bands has local peaks of 37 at 2.2 eV and 11 at 6.6 eV. For light polarised along c, the ε₂ of the transitions between bands is already over 1 at 0.3 eV, the lowest energy that is looked at, so no onset is given. A clear window, in which it stays under 1 just above the plasmon, is looked for only where the plasmon lies under 5 eV.", "At 633 nm, depending on the polarisation, it reflects 58% across c and 51% along c, a contrast of 7 points.", "The absorption of a small sphere of it in water has no strong, clear peak between 0.5 and 5 eV, but rises to 56 μm² per μm³ by 5 eV. The sphere's plasmon needs ε₁ near −3.5 and a small ε₂.", "From 0.50 eV to 0.76 eV, ε₁ is negative for one polarisation and positive for another, and that is the widest of several such stretches. But to count as hyperbolic it has to be larger in size than ε₂ in both, and no such range is 0.05 eV wide. Within that stretch it comes nearest at 0.58 eV, where ε is 9.4 + 34i across c and −12 + 39i along c."]}, "run_times": {"this_property": ["r²SCAN single point with independent-particle optics (9 atoms, 637 k-points, 117 bands, k·p interpolation between the k-points): 64 s on 4 vCPUs (AMD EPYC)."]}}